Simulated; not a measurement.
{"material": "amorphous Al₀.₈Ti₀.₂O₁.₆ on 4H-SiC", "family": "amorphous insulators on GaN and silicon carbide", "design": {"channel": "4H-SiC", "host": "Al", "guest": "Ti", "share": 0.2, "nitrogen": 0}, "what": "one periodic stack of amorphous Al₀.₈Ti₀.₂O₁.₆ and 4H-SiC(0001), with two interfaces", "formula": "Al32Ti8C120H24O76Si120", "method": "Quenched from the melt with the learned potential PET-MAD, and partly relaxed in r²SCAN with the channel's inner planes held. The barriers use this stack's line-up, HSE06 edges for the channel, and dielectric-dependent PBE0 edges for the vibrating glass. The channel is two mirrored halves, whose backs are capped with hydrogen and face each other across a gap.", "check_against_measurements": {"summary": "Barriers for holes were compared with 18 photoemission values from three groups, mostly of simple oxides on GaN. A change of insulator within one group's values was 0.63 eV off, against 1.03 eV for predicting no change, but among the metal oxides alone it was hardly better than predicting no change. Barriers for electrons failed the same check (1.6 eV off, no better than no change), and oxynitrides, the interface's own dipole and the other properties are unchecked.", "properties": {"barrier for holes": {"bar": "missed, with an error in a change of 0.63 eV, where 0.5 was allowed and predicting no change gives 1.03", "least_change_taken_as_resolved": "0.65 eV"}}, "failed": {"barrier for electrons": "an error in a change of 1.63 eV, against a bar of 0.50 and 1.60 for predicting no change"}}, "known_limit": "Against 12 measured cases on GaN and SiC, ten of this method's conduction edges were within about 0.8 eV, as often high as low. MgO's was about 3 eV too low, and that of an oxide of Al and Ti 1.5 eV too high. So a change in the barrier for electrons between insulators was no better than predicting none.", "caveats": ["By our own rule, a cell is partly crystallised if its cations' strongest Bragg peak is over half a perfect crystal's. Glassy ones have 0.15 to 0.4 of it, and some lie between.", "The hybrid's gaps of these glasses can miss those of real films by about 2 eV either way. Silica's is 9.9 eV against a measured 8.9 (Afanas'ev and Stesmans, 2000), and MgO's barriers on GaN are 2.3 eV for holes and 0.1 for electrons, against a measured 1.2 and 2.8 (Supardan and colleagues, 2019)."], "why_null": "On GaN, this method put the conduction edge about 3 eV too low for MgO, and 1.5 eV too high for an oxide of Al and Ti, so it gives no barrier for electrons for insulators like those.", "against_photoemission": "This very pair wasn't compared. In the check's Al₂O₃ on 4H-SiC, the insulator's conduction edge over the channel's valence edge is 0.82 eV below one group's measured value, and the barrier for holes is 0.71 eV above one group's measured value. This design may miss by another amount.", "quench_ps": 13.8, "partly_crystallised": false, "strongest_bragg_peak_of_the_cations": 0.258, "barriers_ev": {"electrons": null, "holes": 2.758}, "r2scan_gap_at_one_k_point_ev": 1.671, "largest_force_left_ev_angstrom": 0.026, "structure_from_learned_potential": {"lattice_angstrom": [[9.228, 5.328, 0.0], [-9.228, 5.328, 0.0], [0.0, 0.0, 44.704]], "sites_fractional": [["Si", 0.9888, 0.493, 0.6141], ["Si", 0.1685, 0.8297, 0.612], ["Si", 0.0055, 0.9985, 0.6133], ["Si", 0.1591, 0.3274, 0.6131], ["Si", 0.3295, 0.6604, 0.6141], ["Si", 0.3331, 0.1645, 0.613], ["Si", 0.5005, 0.5011, 0.6138], ["Si", 0.6684, 0.833, 0.6111], ["Si", 0.5008, 0.0026, 0.6113], ["Si", 0.6624, 0.33, 0.6117], ["Si", 0.8341, 0.6664, 0.6123], ["Si", 0.8343, 0.1691, 0.6146], ["C", 0.1635, 0.6597, 0.6002], ["C", 0.3346, 0.0, 0.5981], ["C", 0.1685, 0.1659, 0.5987], ["C", 0.3312, 0.4968, 0.6002], ["C", 0.4977, 0.8316, 0.5998], ["C", 0.4971, 0.3326, 0.5995], ["C", 0.6661, 0.6667, 0.5981], ["C", 0.8362, 0.0014, 0.6005], ["C", 0.6674, 0.1656, 0.5983], ["C", 0.8279, 0.4977, 0.5983], ["C", 0.0016, 0.8311, 0.5983], ["C", 0.9965, 0.3317, 0.5985], ["Si", 0.1657, 0.6646, 0.5572], ["Si", 0.3335, 0.0004, 0.5562], ["Si", 0.1671, 0.1665, 0.5568], ["Si", 0.3327, 0.4995, 0.5573], ["Si", 0.4991, 0.8327, 0.5567], ["Si", 0.4992, 0.3334, 0.5568], ["Si", 0.6666, 0.6666, 0.5564], ["Si", 0.8344, 0.0008, 0.5572], ["Si", 0.6674, 0.1667, 0.5564], ["Si", 0.8325, 0.4996, 0.5565], ["Si", 0.0003, 0.833, 0.5566], ["Si", 0.999, 0.333, 0.5569], ["C", 0.1667, 0.5, 0.5427], ["C", 0.3333, 0.8333, 0.5427], ["C", 0.1667, 1.0, 0.5427], ["C", 0.3333, 0.3333, 0.5427], ["C", 0.5, 0.6667, 0.5427], ["C", 0.5, 0.1667, 0.5427], ["C", 0.6667, 0.5, 0.5427], ["C", 0.8333, 0.8333, 0.5427], ["C", 0.6667, 1.0, 0.5427], ["C", 0.8333, 0.3333, 0.5427], ["C", 0.0, 0.6667, 0.5427], ["C", 0.0, 0.1667, 0.5427], ["Si", 0.1667, 0.5, 0.5004], ["Si", 0.3333, 0.8333, 0.5004], ["Si", 0.1667, 1.0, 0.5004], ["Si", 0.3333, 0.3333, 0.5004], ["Si", 0.5, 0.6667, 0.5004], ["Si", 0.5, 0.1667, 0.5004], ["Si", 0.6667, 0.5, 0.5004], ["Si", 0.8333, 0.8333, 0.5004], ["Si", 0.6667, 1.0, 0.5004], ["Si", 0.8333, 0.3333, 0.5004], ["Si", 0.0, 0.6667, 0.5004], ["Si", 0.0, 0.1667, 0.5004], ["C", 0.1667, 0.6667, 0.4863], ["C", 0.3333, 0.0, 0.4863], ["C", 0.1667, 0.1667, 0.4863], ["C", 0.3333, 0.5, 0.4863], ["C", 0.5, 0.8333, 0.4863], ["C", 0.5, 0.3333, 0.4863], ["C", 0.6667, 0.6667, 0.4863], ["C", 0.8333, 0.0, 0.4863], ["C", 0.6667, 0.1667, 0.4863], ["C", 0.8333, 0.5, 0.4863], ["C", 0.0, 0.8333, 0.4863], ["C", 0.0, 0.3333, 0.4863], ["Si", 0.1667, 0.6667, 0.444], ["Si", 0.3333, 0.0, 0.444], ["Si", 0.1667, 0.1667, 0.444], ["Si", 0.3333, 0.5, 0.444], ["Si", 0.5, 0.8333, 0.444], ["Si", 0.5, 0.3333, 0.444], ["Si", 0.6667, 0.6667, 0.444], ["Si", 0.8333, 0.0, 0.444], ["Si", 0.6667, 0.1667, 0.444], ["Si", 0.8333, 0.5, 0.444], ["Si", 0.0, 0.8333, 0.444], ["Si", 0.0, 0.3333, 0.444], ["C", 1.0, 0.5, 0.4301], ["C", 0.1667, 0.8333, 0.4301], ["C", 0.0, 0.0, 0.4301], ["C", 0.1667, 0.3333, 0.4301], ["C", 0.3333, 0.6667, 0.4301], ["C", 0.3333, 0.1667, 0.4301], ["C", 0.5, 0.5, 0.4301], ["C", 0.6667, 0.8333, 0.4301], ["C", 0.5, 1.0, 0.4301], ["C", 0.6667, 0.3333, 0.4301], ["C", 0.8333, 0.6667, 0.4301], ["C", 0.8333, 0.1667, 0.4301], ["Si", 1.0, 0.5, 0.3877], ["Si", 0.1667, 0.8333, 0.3877], ["Si", 0.0, 0.0, 0.3877], ["Si", 0.1667, 0.3333, 0.3877], ["Si", 0.3333, 0.6667, 0.3877], ["Si", 0.3333, 0.1667, 0.3877], ["Si", 0.5, 0.5, 0.3877], ["Si", 0.6667, 0.8333, 0.3877], ["Si", 0.5, 1.0, 0.3877], ["Si", 0.6667, 0.3333, 0.3877], ["Si", 0.8333, 0.6667, 0.3877], ["Si", 0.8333, 0.1667, 0.3877], ["C", 0.1667, 0.6667, 0.3736], ["C", 0.3333, 0.0, 0.3736], ["C", 0.1667, 0.1667, 0.3736], ["C", 0.3333, 0.5, 0.3736], ["C", 0.5, 0.8333, 0.3736], ["C", 0.5, 0.3333, 0.3736], ["C", 0.6667, 0.6667, 0.3736], ["C", 0.8333, 0.0, 0.3736], ["C", 0.6667, 0.1667, 0.3736], ["C", 0.8333, 0.5, 0.3736], ["C", 0.0, 0.8333, 0.3736], ["C", 0.0, 0.3333, 0.3736], ["H", 0.1667, 0.6667, 0.3497], ["H", 0.3333, 0.0, 0.3497], ["H", 0.1667, 0.1667, 0.3497], ["H", 0.3333, 0.5, 0.3497], ["H", 0.5, 0.8333, 0.3497], ["H", 0.5, 0.3333, 0.3497], ["H", 0.6667, 0.6667, 0.3497], ["H", 0.8333, 0.0, 0.3497], ["H", 0.6667, 0.1667, 0.3497], ["H", 0.8333, 0.5, 0.3497], ["H", 0.0, 0.8333, 0.3497], ["H", 0.0, 0.3333, 0.3497], ["Si", 0.0024, 0.5064, 0.9996], ["Si", 0.1671, 0.8356, 0.0008], ["Si", 0.0026, 0.0007, 0.9997], ["Si", 0.1671, 0.3371, 0.9999], ["Si", 0.3332, 0.6715, 0.0008], ["Si", 0.3374, 0.1721, 0.9979], ["Si", 0.4993, 0.502, 0.9995], ["Si", 0.6675, 0.8413, 0.9976], ["Si", 0.5003, 0.004, 0.9993], ["Si", 0.6659, 0.3379, 0.0003], ["Si", 0.8368, 0.6739, 0.0015], ["Si", 0.8343, 0.1709, 0.9994], ["C", 0.1667, 0.6692, 0.0147], ["C", 0.3333, 0.0038, 0.0132], ["C", 0.1684, 0.17, 0.0127], ["C", 0.3344, 0.5038, 0.0139], ["C", 0.5005, 0.8365, 0.0139], ["C", 0.5005, 0.3374, 0.0142], ["C", 0.6669, 0.6715, 0.0124], ["C", 0.8361, 0.0034, 0.0134], ["C", 0.6672, 0.1715, 0.0141], ["C", 0.8352, 0.5042, 0.014], ["C", 0.002, 0.8364, 0.0152], ["C", 0.0011, 0.3386, 0.0131], ["Si", 0.1666, 0.6668, 0.0567], ["Si", 0.3336, 0.001, 0.0558], ["Si", 0.167, 0.1672, 0.0557], ["Si", 0.3337, 0.5006, 0.0562], ["Si", 0.5004, 0.8341, 0.056], ["Si", 0.4998, 0.3337, 0.0562], ["Si", 0.6664, 0.6678, 0.0557], ["Si", 0.8336, 0.0003, 0.0558], ["Si", 0.6665, 0.1674, 0.0561], ["Si", 0.8339, 0.5004, 0.0564], ["Si", 0.0003, 0.8339, 0.0569], ["Si", 0.0, 0.3342, 0.0559], ["C", 0.1667, 0.5, 0.0703], ["C", 0.3333, 0.8333, 0.0703], ["C", 0.1667, 1.0, 0.0703], ["C", 0.3333, 0.3333, 0.0703], ["C", 0.5, 0.6667, 0.0703], ["C", 0.5, 0.1667, 0.0703], ["C", 0.6667, 0.5, 0.0703], ["C", 0.8333, 0.8333, 0.0703], ["C", 0.6667, 1.0, 0.0703], ["C", 0.8333, 0.3333, 0.0703], ["C", 0.0, 0.6667, 0.0703], ["C", 0.0, 0.1667, 0.0703], ["Si", 0.1667, 0.5, 0.1126], ["Si", 0.3333, 0.8333, 0.1126], ["Si", 0.1667, 1.0, 0.1126], ["Si", 0.3333, 0.3333, 0.1126], ["Si", 0.5, 0.6667, 0.1126], ["Si", 0.5, 0.1667, 0.1126], ["Si", 0.6667, 0.5, 0.1126], ["Si", 0.8333, 0.8333, 0.1126], ["Si", 0.6667, 1.0, 0.1126], ["Si", 0.8333, 0.3333, 0.1126], ["Si", 0.0, 0.6667, 0.1126], ["Si", 0.0, 0.1667, 0.1126], ["C", 0.1667, 0.6667, 0.1268], ["C", 0.3333, 0.0, 0.1268], ["C", 0.1667, 0.1667, 0.1268], ["C", 0.3333, 0.5, 0.1268], ["C", 0.5, 0.8333, 0.1268], ["C", 0.5, 0.3333, 0.1268], ["C", 0.6667, 0.6667, 0.1268], ["C", 0.8333, 0.0, 0.1268], ["C", 0.6667, 0.1667, 0.1268], ["C", 0.8333, 0.5, 0.1268], ["C", 0.0, 0.8333, 0.1268], ["C", 0.0, 0.3333, 0.1268], ["Si", 0.1667, 0.6667, 0.169], ["Si", 0.3333, 0.0, 0.169], ["Si", 0.1667, 0.1667, 0.169], ["Si", 0.3333, 0.5, 0.169], ["Si", 0.5, 0.8333, 0.169], ["Si", 0.5, 0.3333, 0.169], ["Si", 0.6667, 0.6667, 0.169], ["Si", 0.8333, 0.0, 0.169], ["Si", 0.6667, 0.1667, 0.169], ["Si", 0.8333, 0.5, 0.169], ["Si", 0.0, 0.8333, 0.169], ["Si", 0.0, 0.3333, 0.169], ["C", 1.0, 0.5, 0.1829], ["C", 0.1667, 0.8333, 0.1829], ["C", 0.0, 0.0, 0.1829], ["C", 0.1667, 0.3333, 0.1829], ["C", 0.3333, 0.6667, 0.1829], ["C", 0.3333, 0.1667, 0.1829], ["C", 0.5, 0.5, 0.1829], ["C", 0.6667, 0.8333, 0.1829], ["C", 0.5, 1.0, 0.1829], ["C", 0.6667, 0.3333, 0.1829], ["C", 0.8333, 0.6667, 0.1829], ["C", 0.8333, 0.1667, 0.1829], ["Si", 1.0, 0.5, 0.2253], ["Si", 0.1667, 0.8333, 0.2253], ["Si", 0.0, 0.0, 0.2253], ["Si", 0.1667, 0.3333, 0.2253], ["Si", 0.3333, 0.6667, 0.2253], ["Si", 0.3333, 0.1667, 0.2253], ["Si", 0.5, 0.5, 0.2253], ["Si", 0.6667, 0.8333, 0.2253], ["Si", 0.5, 1.0, 0.2253], ["Si", 0.6667, 0.3333, 0.2253], ["Si", 0.8333, 0.6667, 0.2253], ["Si", 0.8333, 0.1667, 0.2253], ["C", 0.1667, 0.6667, 0.2394], ["C", 0.3333, 0.0, 0.2394], ["C", 0.1667, 0.1667, 0.2394], ["C", 0.3333, 0.5, 0.2394], ["C", 0.5, 0.8333, 0.2394], ["C", 0.5, 0.3333, 0.2394], ["C", 0.6667, 0.6667, 0.2394], ["C", 0.8333, 0.0, 0.2394], ["C", 0.6667, 0.1667, 0.2394], ["C", 0.8333, 0.5, 0.2394], ["C", 0.0, 0.8333, 0.2394], ["C", 0.0, 0.3333, 0.2394], ["H", 0.1667, 0.6667, 0.2633], ["H", 0.3333, 0.0, 0.2633], ["H", 0.1667, 0.1667, 0.2633], ["H", 0.3333, 0.5, 0.2633], ["H", 0.5, 0.8333, 0.2633], ["H", 0.5, 0.3333, 0.2633], ["H", 0.6667, 0.6667, 0.2633], ["H", 0.8333, 0.0, 0.2633], ["H", 0.6667, 0.1667, 0.2633], ["H", 0.8333, 0.5, 0.2633], ["H", 0.0, 0.8333, 0.2633], ["H", 0.0, 0.3333, 0.2633], ["O", 0.8304, 0.1818, 0.6512], ["O", 0.6455, 0.302, 0.6484], ["O", 0.5958, 0.0174, 0.8515], ["Al", 0.1714, 0.221, 0.7839], ["O", 0.8364, 0.8994, 0.8447], ["O", 0.0116, 0.9748, 0.9635], ["O", 0.2069, 0.1879, 0.8211], ["O", 0.8254, 0.1659, 0.9635], ["Al", 0.465, 0.3287, 0.9375], ["O", 0.3324, 0.982, 0.8207], ["Al", 0.6698, 0.0213, 0.9472], ["O", 0.747, 0.3491, 0.8664], ["Al", 0.5088, 0.572, 0.8445], ["O", 0.5648, 0.3141, 0.907], ["Al", 0.8984, 0.7335, 0.7133], ["O", 0.9997, 0.526, 0.9613], ["Al", 0.8288, 0.5085, 0.9476], ["O", 0.2294, 0.5782, 0.9134], ["O", 0.0422, 0.8756, 0.8052], ["Al", 0.5107, 0.8481, 0.6634], ["O", 0.3521, 0.6766, 0.652], ["O", 0.9078, 0.581, 0.7215], ["O", 0.2116, 0.0895, 0.7659], ["O", 0.2077, 0.4074, 0.7006], ["O", 0.1869, 0.8425, 0.6477], ["O", 0.5189, 0.5208, 0.6501], ["Al", 0.1634, 0.9756, 0.666], ["O", 0.7814, 0.6464, 0.8014], ["O", 0.0674, 0.4437, 0.858], ["O", 0.2797, 0.3764, 0.7598], ["O", 0.0966, 0.9273, 0.8604], ["O", 0.8505, 0.6758, 0.9641], ["Al", 0.0848, 0.8977, 0.7675], ["Al", 0.1477, 0.3184, 0.8447], ["Al", 0.6756, 0.6704, 0.6643], ["O", 0.8346, 0.1348, 0.8148], ["O", 0.0506, 0.4504, 0.7566], ["O", 0.9588, 0.6432, 0.8525], ["Al", 0.7012, 0.9623, 0.8305], ["O", 0.9359, 0.8955, 0.9069], ["Ti", 0.3415, 0.0829, 0.7372], ["O", 0.6079, 0.6849, 0.7606], ["O", 0.6542, 0.822, 0.6492], ["O", 0.411, 0.0451, 0.8814], ["Al", 0.8067, 0.323, 0.6702], ["Al", 0.6378, 0.0348, 0.7601], ["O", 0.7366, 0.7311, 0.7012], ["Al", 0.3354, 0.3848, 0.7222], ["Ti", 0.8783, 0.7491, 0.8315], ["Al", 0.9784, 0.9972, 0.8735], ["O", 0.4839, 0.4905, 0.9624], ["O", 0.6678, 0.8628, 0.9616], ["Al", 0.2023, 0.8162, 0.7077], ["Al", 0.0436, 0.2761, 0.6823], ["O", 0.8881, 0.4166, 0.8093], ["O", 0.1223, 0.3547, 0.8046], ["Al", 0.9126, 0.452, 0.8474], ["Ti", 0.992, 0.8332, 0.9377], ["Al", 0.3229, 0.6002, 0.6924], ["Ti", 0.5086, 0.7165, 0.793], ["O", 0.5123, 0.0065, 0.9635], ["Ti", 0.31, 0.4845, 0.9394], ["Ti", 0.9111, 0.2859, 0.7903], ["Al", 0.5984, 0.7452, 0.7234], ["Al", 0.494, 0.1528, 0.6725], ["O", 0.2643, 0.7546, 0.8627], ["O", 0.1903, 0.6467, 0.706], ["O", 0.5102, 0.0955, 0.7497], ["O", 0.4848, 0.7956, 0.7002], ["O", 0.0636, 0.8508, 0.6953], ["O", 0.3114, 0.6619, 0.9639], ["O", 0.7053, 0.948, 0.7349], ["O", 0.8237, 0.6715, 0.6485], ["O", 0.555, 0.7555, 0.8342], ["Al", 0.2058, 0.4826, 0.7747], ["O", 0.111, 0.7624, 0.9132], ["O", 0.6698, 0.0802, 0.9109], ["O", 0.6455, 0.2445, 0.6994], ["O", 0.4575, 0.5655, 0.7118], ["O", 0.5084, 0.0038, 0.6499], ["O", 0.9504, 0.4741, 0.6492], ["O", 0.1386, 0.3136, 0.6485], ["O", 0.0305, 0.001, 0.6488], ["O", 0.3302, 0.6608, 0.7819], ["O", 0.9339, 0.8597, 0.7446], ["O", 0.1721, 0.35, 0.9632], ["Ti", 0.9089, 0.0233, 0.7356], ["O", 0.3396, 0.0005, 0.6964], ["Al", 0.1964, 0.0187, 0.8269], ["Al", 0.6597, 0.2862, 0.739], ["O", 0.8297, 0.5645, 0.912], ["O", 0.0516, 0.1777, 0.8693], ["O", 0.3374, 0.1439, 0.6508], ["O", 0.2059, 0.8694, 0.7454], ["O", 0.6711, 0.3658, 0.9636], ["Al", 0.2319, 0.5774, 0.8736], ["Al", 0.1748, 0.6798, 0.9413], ["Al", 0.0182, 0.5029, 0.7216], ["O", 0.4943, 0.5258, 0.8055], ["O", 0.1561, 0.8169, 0.9643], ["O", 0.3697, 0.2412, 0.7167], ["O", 0.3562, 0.3863, 0.9156], ["O", 0.3236, 0.4904, 0.8566], ["O", 0.6053, 0.9223, 0.7912], ["Al", 0.6961, 0.466, 0.8859], ["O", 0.6549, 0.5702, 0.8612], ["O", 0.6232, 0.4094, 0.756], ["Ti", 0.6014, 0.1573, 0.886], ["O", 0.7687, 0.2233, 0.7581], ["Al", 0.4048, 0.938, 0.8505], ["Al", 0.6262, 0.54, 0.7787], ["Al", 0.112, 0.7766, 0.8744], ["O", 0.3563, 0.188, 0.962], ["O", 0.992, 0.1424, 0.7664], ["O", 0.995, 0.1146, 0.7028], ["O", 0.9363, 0.3474, 0.6985]]}, "structure_after_r2scan": {"lattice_angstrom": [[9.228, 5.328, 0.0], [-9.228, 5.328, 0.0], [0.0, 0.0, 44.704]], "sites_fractional": [["Si", 0.9886, 0.492, 0.6142], ["Si", 0.1676, 0.8285, 0.6123], ["Si", 0.0044, 0.9978, 0.6132], ["Si", 0.1591, 0.3267, 0.6133], ["Si", 0.3285, 0.6588, 0.614], ["Si", 0.3324, 0.1631, 0.6131], ["Si", 0.4998, 0.4994, 0.6139], ["Si", 0.6679, 0.8318, 0.6112], ["Si", 0.5005, 0.0008, 0.6114], ["Si", 0.6621, 0.3287, 0.612], ["Si", 0.834, 0.6655, 0.6123], ["Si", 0.8348, 0.1681, 0.6146], ["C", 0.1628, 0.6591, 0.6004], ["C", 0.3341, 0.9985, 0.5983], ["C", 0.168, 0.1652, 0.5989], ["C", 0.3308, 0.4956, 0.6003], ["C", 0.4973, 0.8303, 0.5998], ["C", 0.4969, 0.3313, 0.5997], ["C", 0.6659, 0.6656, 0.5982], ["C", 0.8352, 0.0002, 0.6005], ["C", 0.6673, 0.1645, 0.5986], ["C", 0.8276, 0.4968, 0.5985], ["C", 0.0011, 0.8303, 0.5984], ["C", 0.9968, 0.3312, 0.5986], ["Si", 0.1655, 0.6644, 0.5573], ["Si", 0.3335, 0.0002, 0.5564], ["Si", 0.1673, 0.1665, 0.5568], ["Si", 0.3325, 0.4991, 0.5573], ["Si", 0.499, 0.8326, 0.5567], ["Si", 0.499, 0.3331, 0.5569], ["Si", 0.6666, 0.6663, 0.5564], ["Si", 0.8344, 0.0007, 0.5572], ["Si", 0.6674, 0.1666, 0.5565], ["Si", 0.8323, 0.4993, 0.5566], ["Si", 0.0002, 0.8327, 0.5566], ["Si", 0.999, 0.3329, 0.5569], ["C", 0.1667, 0.5, 0.5427], ["C", 0.3333, 0.8333, 0.5427], ["C", 0.1667, 1.0, 0.5427], ["C", 0.3333, 0.3333, 0.5427], ["C", 0.5, 0.6667, 0.5427], ["C", 0.5, 0.1667, 0.5427], ["C", 0.6667, 0.5, 0.5427], ["C", 0.8333, 0.8333, 0.5427], ["C", 0.6667, 1.0, 0.5427], ["C", 0.8333, 0.3333, 0.5427], ["C", 0.0, 0.6667, 0.5427], ["C", 0.0, 0.1667, 0.5427], ["Si", 0.1667, 0.5, 0.5004], ["Si", 0.3333, 0.8333, 0.5004], ["Si", 0.1667, 1.0, 0.5004], ["Si", 0.3333, 0.3333, 0.5004], ["Si", 0.5, 0.6667, 0.5004], ["Si", 0.5, 0.1667, 0.5004], ["Si", 0.6667, 0.5, 0.5004], ["Si", 0.8333, 0.8333, 0.5004], ["Si", 0.6667, 1.0, 0.5004], ["Si", 0.8333, 0.3333, 0.5004], ["Si", 0.0, 0.6667, 0.5004], ["Si", 0.0, 0.1667, 0.5004], ["C", 0.1667, 0.6667, 0.4863], ["C", 0.3333, 0.0, 0.4863], ["C", 0.1667, 0.1667, 0.4863], ["C", 0.3333, 0.5, 0.4863], ["C", 0.5, 0.8333, 0.4863], ["C", 0.5, 0.3333, 0.4863], ["C", 0.6667, 0.6667, 0.4863], ["C", 0.8333, 0.0, 0.4863], ["C", 0.6667, 0.1667, 0.4863], ["C", 0.8333, 0.5, 0.4863], ["C", 0.0, 0.8333, 0.4863], ["C", 0.0, 0.3333, 0.4863], ["Si", 0.1667, 0.6667, 0.444], ["Si", 0.3333, 0.0, 0.444], ["Si", 0.1667, 0.1667, 0.444], ["Si", 0.3333, 0.5, 0.444], ["Si", 0.5, 0.8333, 0.444], ["Si", 0.5, 0.3333, 0.444], ["Si", 0.6667, 0.6667, 0.444], ["Si", 0.8333, 0.0, 0.444], ["Si", 0.6667, 0.1667, 0.444], ["Si", 0.8333, 0.5, 0.444], ["Si", 0.0, 0.8333, 0.444], ["Si", 0.0, 0.3333, 0.444], ["C", 1.0, 0.5, 0.4301], ["C", 0.1667, 0.8333, 0.4301], ["C", 0.0, 0.0, 0.4301], ["C", 0.1667, 0.3333, 0.4301], ["C", 0.3333, 0.6667, 0.4301], ["C", 0.3333, 0.1667, 0.4301], ["C", 0.5, 0.5, 0.4301], ["C", 0.6667, 0.8333, 0.4301], ["C", 0.5, 1.0, 0.4301], ["C", 0.6667, 0.3333, 0.4301], ["C", 0.8333, 0.6667, 0.4301], ["C", 0.8333, 0.1667, 0.4301], ["Si", 1.0, 0.5, 0.3877], ["Si", 0.1667, 0.8333, 0.3877], ["Si", 0.0, 0.0, 0.3877], ["Si", 0.1667, 0.3333, 0.3877], ["Si", 0.3333, 0.6667, 0.3877], ["Si", 0.3333, 0.1667, 0.3877], ["Si", 0.5, 0.5, 0.3877], ["Si", 0.6667, 0.8333, 0.3877], ["Si", 0.5, 1.0, 0.3877], ["Si", 0.6667, 0.3333, 0.3877], ["Si", 0.8333, 0.6667, 0.3877], ["Si", 0.8333, 0.1667, 0.3877], ["C", 0.1667, 0.6667, 0.3736], ["C", 0.3333, 0.0, 0.3736], ["C", 0.1667, 0.1667, 0.3736], ["C", 0.3333, 0.5, 0.3736], ["C", 0.5, 0.8333, 0.3736], ["C", 0.5, 0.3333, 0.3736], ["C", 0.6667, 0.6667, 0.3736], ["C", 0.8333, 0.0, 0.3736], ["C", 0.6667, 0.1667, 0.3736], ["C", 0.8333, 0.5, 0.3736], ["C", 0.0, 0.8333, 0.3736], ["C", 0.0, 0.3333, 0.3736], ["H", 0.1667, 0.6667, 0.3497], ["H", 0.3333, 0.0, 0.3497], ["H", 0.1667, 0.1667, 0.3497], ["H", 0.3333, 0.5, 0.3497], ["H", 0.5, 0.8333, 0.3497], ["H", 0.5, 0.3333, 0.3497], ["H", 0.6667, 0.6667, 0.3497], ["H", 0.8333, 0.0, 0.3497], ["H", 0.6667, 0.1667, 0.3497], ["H", 0.8333, 0.5, 0.3497], ["H", 0.0, 0.8333, 0.3497], ["H", 0.0, 0.3333, 0.3497], ["Si", 0.0023, 0.504, 0.0], ["Si", 0.1682, 0.8344, 0.0011], ["Si", 0.0029, 1.0, 0.0003], ["Si", 0.1669, 0.335, 0.0001], ["Si", 0.3334, 0.6694, 0.0009], ["Si", 0.3366, 0.1698, 0.9987], ["Si", 0.4992, 0.5005, 0.0001], ["Si", 0.6676, 0.8394, 0.9981], ["Si", 0.5003, 0.0021, 0.9995], ["Si", 0.6646, 0.3362, 0.0006], ["Si", 0.8368, 0.6722, 0.0013], ["Si", 0.8337, 0.1692, 0.9996], ["C", 0.1669, 0.6677, 0.0147], ["C", 0.3337, 0.0023, 0.0135], ["C", 0.1685, 0.1687, 0.0131], ["C", 0.3341, 0.5022, 0.0141], ["C", 0.5003, 0.8347, 0.014], ["C", 0.5, 0.3357, 0.0146], ["C", 0.6674, 0.6701, 0.0124], ["C", 0.8361, 0.0023, 0.0136], ["C", 0.6669, 0.1704, 0.0141], ["C", 0.8349, 0.5026, 0.0138], ["C", 0.002, 0.8347, 0.0152], ["C", 0.0009, 0.3367, 0.0132], ["Si", 0.1666, 0.6666, 0.0566], ["Si", 0.3336, 0.0006, 0.0559], ["Si", 0.167, 0.1669, 0.0558], ["Si", 0.3336, 0.5003, 0.0563], ["Si", 0.5002, 0.8335, 0.056], ["Si", 0.4997, 0.3333, 0.0564], ["Si", 0.6666, 0.6676, 0.0557], ["Si", 0.8336, 0.0001, 0.0558], ["Si", 0.6663, 0.1672, 0.0561], ["Si", 0.8337, 0.5001, 0.0564], ["Si", 0.0003, 0.8335, 0.0568], ["Si", 0.9999, 0.3338, 0.056], ["C", 0.1667, 0.5, 0.0703], ["C", 0.3333, 0.8333, 0.0703], ["C", 0.1667, 1.0, 0.0703], ["C", 0.3333, 0.3333, 0.0703], ["C", 0.5, 0.6667, 0.0703], ["C", 0.5, 0.1667, 0.0703], ["C", 0.6667, 0.5, 0.0703], ["C", 0.8333, 0.8333, 0.0703], ["C", 0.6667, 1.0, 0.0703], ["C", 0.8333, 0.3333, 0.0703], ["C", 0.0, 0.6667, 0.0703], ["C", 0.0, 0.1667, 0.0703], ["Si", 0.1667, 0.5, 0.1126], ["Si", 0.3333, 0.8333, 0.1126], ["Si", 0.1667, 1.0, 0.1126], ["Si", 0.3333, 0.3333, 0.1126], ["Si", 0.5, 0.6667, 0.1126], ["Si", 0.5, 0.1667, 0.1126], ["Si", 0.6667, 0.5, 0.1126], ["Si", 0.8333, 0.8333, 0.1126], ["Si", 0.6667, 1.0, 0.1126], ["Si", 0.8333, 0.3333, 0.1126], ["Si", 0.0, 0.6667, 0.1126], ["Si", 0.0, 0.1667, 0.1126], ["C", 0.1667, 0.6667, 0.1268], ["C", 0.3333, 0.0, 0.1268], ["C", 0.1667, 0.1667, 0.1268], ["C", 0.3333, 0.5, 0.1268], ["C", 0.5, 0.8333, 0.1268], ["C", 0.5, 0.3333, 0.1268], ["C", 0.6667, 0.6667, 0.1268], ["C", 0.8333, 0.0, 0.1268], ["C", 0.6667, 0.1667, 0.1268], ["C", 0.8333, 0.5, 0.1268], ["C", 0.0, 0.8333, 0.1268], ["C", 0.0, 0.3333, 0.1268], ["Si", 0.1667, 0.6667, 0.169], ["Si", 0.3333, 0.0, 0.169], ["Si", 0.1667, 0.1667, 0.169], ["Si", 0.3333, 0.5, 0.169], ["Si", 0.5, 0.8333, 0.169], ["Si", 0.5, 0.3333, 0.169], ["Si", 0.6667, 0.6667, 0.169], ["Si", 0.8333, 0.0, 0.169], ["Si", 0.6667, 0.1667, 0.169], ["Si", 0.8333, 0.5, 0.169], ["Si", 0.0, 0.8333, 0.169], ["Si", 0.0, 0.3333, 0.169], ["C", 1.0, 0.5, 0.1829], ["C", 0.1667, 0.8333, 0.1829], ["C", 0.0, 0.0, 0.1829], ["C", 0.1667, 0.3333, 0.1829], ["C", 0.3333, 0.6667, 0.1829], ["C", 0.3333, 0.1667, 0.1829], ["C", 0.5, 0.5, 0.1829], ["C", 0.6667, 0.8333, 0.1829], ["C", 0.5, 1.0, 0.1829], ["C", 0.6667, 0.3333, 0.1829], ["C", 0.8333, 0.6667, 0.1829], ["C", 0.8333, 0.1667, 0.1829], ["Si", 1.0, 0.5, 0.2253], ["Si", 0.1667, 0.8333, 0.2253], ["Si", 0.0, 0.0, 0.2253], ["Si", 0.1667, 0.3333, 0.2253], ["Si", 0.3333, 0.6667, 0.2253], ["Si", 0.3333, 0.1667, 0.2253], ["Si", 0.5, 0.5, 0.2253], ["Si", 0.6667, 0.8333, 0.2253], ["Si", 0.5, 1.0, 0.2253], ["Si", 0.6667, 0.3333, 0.2253], ["Si", 0.8333, 0.6667, 0.2253], ["Si", 0.8333, 0.1667, 0.2253], ["C", 0.1667, 0.6667, 0.2394], ["C", 0.3333, 0.0, 0.2394], ["C", 0.1667, 0.1667, 0.2394], ["C", 0.3333, 0.5, 0.2394], ["C", 0.5, 0.8333, 0.2394], ["C", 0.5, 0.3333, 0.2394], ["C", 0.6667, 0.6667, 0.2394], ["C", 0.8333, 0.0, 0.2394], ["C", 0.6667, 0.1667, 0.2394], ["C", 0.8333, 0.5, 0.2394], ["C", 0.0, 0.8333, 0.2394], ["C", 0.0, 0.3333, 0.2394], ["H", 0.1667, 0.6667, 0.2633], ["H", 0.3333, 0.0, 0.2633], ["H", 0.1667, 0.1667, 0.2633], ["H", 0.3333, 0.5, 0.2633], ["H", 0.5, 0.8333, 0.2633], ["H", 0.5, 0.3333, 0.2633], ["H", 0.6667, 0.6667, 0.2633], ["H", 0.8333, 0.0, 0.2633], ["H", 0.6667, 0.1667, 0.2633], ["H", 0.8333, 0.5, 0.2633], ["H", 0.0, 0.8333, 0.2633], ["H", 0.0, 0.3333, 0.2633], ["O", 0.8338, 0.1813, 0.6517], ["O", 0.645, 0.2998, 0.6488], ["O", 0.589, 0.998, 0.8523], ["Al", 0.1681, 0.2121, 0.784], ["O", 0.8347, 0.8873, 0.8451], ["O", 0.0135, 0.9762, 0.9641], ["O", 0.2021, 0.1771, 0.8211], ["O", 0.8228, 0.1638, 0.9638], ["Al", 0.4704, 0.3236, 0.9394], ["O", 0.3324, 0.9746, 0.8215], ["Al", 0.6692, 0.0163, 0.9478], ["O", 0.7371, 0.3313, 0.8661], ["Al", 0.5009, 0.554, 0.8447], ["O", 0.5567, 0.2925, 0.908], ["Al", 0.8975, 0.7336, 0.7128], ["O", 0.9994, 0.5223, 0.9616], ["Al", 0.829, 0.5042, 0.9475], ["O", 0.2286, 0.5706, 0.9134], ["O", 0.043, 0.8672, 0.8046], ["Al", 0.5083, 0.843, 0.6634], ["O", 0.3497, 0.6732, 0.6519], ["O", 0.9139, 0.5858, 0.7217], ["O", 0.2103, 0.0816, 0.7661], ["O", 0.2007, 0.4014, 0.7008], ["O", 0.184, 0.8408, 0.6482], ["O", 0.5185, 0.5184, 0.6502], ["Al", 0.1604, 0.9754, 0.6656], ["O", 0.7786, 0.6365, 0.8022], ["O", 0.0588, 0.4298, 0.8588], ["O", 0.2717, 0.3663, 0.7599], ["O", 0.0927, 0.9147, 0.86], ["O", 0.8538, 0.6741, 0.9635], ["Al", 0.0822, 0.8909, 0.7668], ["Al", 0.1412, 0.3066, 0.845], ["Al", 0.6752, 0.6683, 0.6639], ["O", 0.8305, 0.1244, 0.8163], ["O", 0.0466, 0.4451, 0.7568], ["O", 0.9529, 0.6319, 0.8528], ["Al", 0.6968, 0.948, 0.8312], ["O", 0.9396, 0.8884, 0.9074], ["Ti", 0.3391, 0.0758, 0.737], ["O", 0.6076, 0.6734, 0.7607], ["O", 0.6534, 0.8197, 0.6493], ["O", 0.4032, 0.0252, 0.8824], ["Al", 0.8054, 0.321, 0.6702], ["Al", 0.6311, 0.0213, 0.7611], ["O", 0.7323, 0.7242, 0.7012], ["Al", 0.3265, 0.3763, 0.7222], ["Ti", 0.884, 0.7442, 0.831], ["Al", 0.9765, 0.9863, 0.874], ["O", 0.4836, 0.4866, 0.963], ["O", 0.6679, 0.859, 0.962], ["Al", 0.1982, 0.8111, 0.7065], ["Al", 0.0359, 0.271, 0.6815], ["O", 0.8824, 0.4046, 0.8098], ["O", 0.1178, 0.3459, 0.8049], ["Al", 0.9043, 0.4388, 0.8481], ["Ti", 0.0008, 0.8365, 0.9393], ["Al", 0.3199, 0.594, 0.6924], ["Ti", 0.5082, 0.7034, 0.7933], ["O", 0.512, 0.0031, 0.9637], ["Ti", 0.3107, 0.4776, 0.9395], ["Ti", 0.906, 0.2734, 0.7914], ["Al", 0.5943, 0.7349, 0.7236], ["Al", 0.4926, 0.1469, 0.6725], ["O", 0.2558, 0.7401, 0.8625], ["O", 0.1889, 0.6426, 0.7058], ["O", 0.5063, 0.0846, 0.7503], ["O", 0.4832, 0.7879, 0.7001], ["O", 0.0631, 0.8537, 0.6953], ["O", 0.311, 0.6565, 0.964], ["O", 0.6982, 0.9359, 0.7358], ["O", 0.8242, 0.6707, 0.6486], ["O", 0.5526, 0.7392, 0.8344], ["Al", 0.2005, 0.4743, 0.7749], ["O", 0.1054, 0.7498, 0.9137], ["O", 0.6683, 0.0674, 0.9109], ["O", 0.6424, 0.2373, 0.6997], ["O", 0.4504, 0.557, 0.7128], ["O", 0.5081, 0.0002, 0.6501], ["O", 0.9501, 0.4714, 0.6494], ["O", 0.1382, 0.3126, 0.6487], ["O", 0.028, 0.0008, 0.6489], ["O", 0.3309, 0.651, 0.7818], ["O", 0.9309, 0.856, 0.7444], ["O", 0.172, 0.3455, 0.9633], ["Ti", 0.9026, 0.0177, 0.7359], ["O", 0.3416, 0.9952, 0.6967], ["Al", 0.1954, 0.0096, 0.8269], ["Al", 0.6573, 0.2724, 0.7395], ["O", 0.8216, 0.5418, 0.9113], ["O", 0.0494, 0.1666, 0.8698], ["O", 0.3361, 0.1411, 0.6511], ["O", 0.2033, 0.8637, 0.7446], ["O", 0.6669, 0.3655, 0.9637], ["Al", 0.225, 0.5639, 0.8738], ["Al", 0.1734, 0.6721, 0.9416], ["Al", 0.0175, 0.5002, 0.7219], ["O", 0.4916, 0.5121, 0.8055], ["O", 0.1583, 0.8155, 0.9643], ["O", 0.3631, 0.234, 0.7172], ["O", 0.3639, 0.3829, 0.9163], ["O", 0.315, 0.4771, 0.8562], ["O", 0.6046, 0.9101, 0.7921], ["Al", 0.6839, 0.4441, 0.8864], ["O", 0.6361, 0.5437, 0.863], ["O", 0.6233, 0.3959, 0.757], ["Ti", 0.5931, 0.1414, 0.887], ["O", 0.7646, 0.2082, 0.759], ["Al", 0.3996, 0.9227, 0.851], ["Al", 0.6256, 0.5283, 0.779], ["Al", 0.1057, 0.7639, 0.8751], ["O", 0.3542, 0.1824, 0.9628], ["O", 0.9873, 0.1306, 0.7674], ["O", 0.9874, 0.1113, 0.7033], ["O", 0.9316, 0.3444, 0.699]]}, "definitions": "The barrier for holes is the channel's valence edge less the insulator's, and that for electrons is the insulator's conduction edge less the channel's. By our own rule, the glass's valence edge passes over one filled level for every 20 anions, which in oxides usually puts it 0.2 to 0.7 eV under the highest, and with nitrogen can put it further. Its conduction edge passes over up to as many empty levels that are spread over fewer than ten atoms.", "run_times": ["r²SCAN and HSE06 on the channel's crystal (8 atoms): 8 s on 16 vCPUs (Intel Xeon).", "melt, quench and vibrations of the glass with PET-MAD, 6 runs (117 atoms): 1,139 to 1,204 s each on 4 vCPUs (Intel Xeon).", "r²SCAN relaxation of the glass in the DFT code, 6 runs (117 atoms): 172 to 680 s each on 16 vCPUs (AMD EPYC, Intel Xeon).", "levels of the glass in the DFT code, once with HSE06 and twice with dielectric-dependent PBE0, 6 runs (117 atoms): 210 to 465 s each on 16 vCPUs (AMD EPYC).", "melt and quench of the insulator on the channel with PET-MAD, 10 runs (284 atoms): 703 to 1,539 s each on 16 vCPUs (AMD EPYC, Intel Xeon).", "r²SCAN relaxation of the stack in the DFT code, 10 runs (380 atoms): 174 to 293 s each on 16 vCPUs (AMD EPYC, Intel Xeon)."]}